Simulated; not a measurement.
{"formula": "ZrNbCo", "space_group": "Ima2", "property": "relaxed structure and formation energy", "method": {"name": "r²SCAN", "program": "dft", "known_error": "On alloys and other crystals with few anions or none in our tests, it missed measured formation enthalpies by 0.05 eV per atom and volumes by 1.5% on average. Its competing phases and elements may have used any of our builds. Put on one zero, their energies agreed within 0.13 meV per atom in nine of ten, but about one magnetic run in fifty ended in another state."}, "notes": ["A learned potential took the relaxation's first steps, and DFT finished it. No distortion of lower symmetry was looked for, except any that an order of spins or orbitals brings, so the crystal may be unstable against one.", "The hull is built from a list of measured and predicted phases of these elements, in the same method. Most of those were relaxed by a learned potential and then loosely by DFT, which in a few left the potential's cell as it was.", "In our tests the cohesive energies of 22 transition metals missed by 0.4 eV per atom on average, and a compound carries its elements' errors in proportion.", "The states at the Fermi level are averaged over about 0.1 eV.", "The formation energy is relative to ω-Zr (lower in r²SCAN than its usual form), bcc Nb and ferromagnetic fcc Co (lower in r²SCAN than its usual form).", "r²SCAN puts the magnetic metals Cr, Fe and Co too low in energy beside many of their compounds, so one that has been made can seem unstable, most of all where that element is among its competing phases. In our tests, the formation energies of CoSb, Co₂P, Zr₂Co, HfCo₂, FeGe, FeSi and Cr₃Si lay about 0.1 to 0.2 eV per atom above measured ones, but those of Pt's alloys with Cr or Fe (CrPt₃, FePt, FePt₃ and Fe₃Pt) lay about as far below."], "structure": {"cell": {"a": 5.213, "b": 6.235, "c": 6.144}, "sites": [["Zr", "4b", 0.25, 0.1604, 0], ["Nb", "4b", 0.25, 0.6693, 0.1724], ["Co", "4a", 0, 0, 0.3457]], "relaxed_in": "r²SCAN", "before_relaxation": {"source": "a calculated one from the Alexandria database", "space_group": "Ima2", "cell": {"a": 5.195, "b": 6.274, "c": 6.225}, "sites": [["Zr", "4b", 0.25, 0.1609, 0], ["Nb", "4b", 0.25, 0.6673, 0.1732], ["Co", "4a", 0, 0, 0.344]]}}, "values": {"formation_energy_eV_per_atom": -0.09, "energy_above_hull_meV_per_atom": 122, "cohesive_energy_eV_per_atom": 5.71, "band_gap_eV": 0.0, "states_at_fermi_level_per_eV_per_atom": 1.0, "unenhanced_sommerfeld_coefficient_mJ_per_K2_per_mol_of_atoms": 2.35, "density_g_per_cm3": 8.08, "volume_Å3_per_atom": 16.64, "magnetic_order": "none", "dimensions_of_bonding": 3, "is_polar": true, "nearest_neighbours_Å": {"Co–Co": 2.61, "Nb–Co": 2.62, "Zr–Co": 2.66}, "neighbours": {"Zr": "4 Co (2 at 2.66 and 2 at 2.68 Å), 7 Nb at 2.88 to 3.35 Å and 4 Zr (2 at 3.27 and 2 at 3.29 Å)", "Nb": "4 Co (2 at 2.62 and 2 at 2.66 Å), 7 Zr at 2.88 to 3.35 Å and 4 Nb (2 at 3.23 and 2 at 3.35 Å)", "Co": "2 Co at 2.61 Å, 4 Nb (2 at 2.62 and 2 at 2.66 Å) and 4 Zr (2 at 2.66 and 2 at 2.68 Å)"}, "lowest_mixture_of_other_formulas": [{"formula": "ZrCo", "space_group": "Pm-3m", "share_of_atoms": 0.667, "formation_energy_eV_per_atom": -0.318, "structure_is_from": "the Materials Project"}, {"formula": "Nb", "share_of_atoms": 0.333}], "energy_above_that_mixture_meV_per_atom": 122}, "notes_on_the_results": {"notes": ["Another structure of this formula, one from Alexandria in space group Fmmm, lies 16 meV per atom below the crystal. That structure has a formation energy of −0.106 eV per atom and 16.6 Å³ per atom, and is listed with 6 atoms in its primitive cell. On its own mesh of k-points, that structure's gap is zero in r²SCAN.", "No lower state came from starting with parallel or opposed spins."]}, "run_times": {"relaxation_and_ground_state": ["The learned potential PET-OMat, first guess at the structure, which DFT may not use (6 atoms): 7 s on 4 vCPUs (AMD EPYC).", "r²SCAN single point, 8 runs (6 atoms): from 16 s (500 k-points, light settings) to 42 s (500 k-points, spin-polarised, light settings) on 4 vCPUs, summing to 3.9 min.", "r²SCAN single point, 4 runs (12 atoms, spin-polarised, light settings): from 36 s (250 k-points) to 1.8 min (256 k-points) on 16 vCPUs (Intel Xeon), summing to 4.9 min.", "r²SCAN relaxation (6 atoms, 360 k-points, 7 steps): 45 s on 4 vCPUs (Intel Xeon).", "r²SCAN single point with band energies (6 atoms, 500 k-points, bands at 317 k-points): 15 s on 16 vCPUs (Intel Xeon).", "Together these used 1.7 vCPU-hours."]}}